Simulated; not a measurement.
{"formula": "Li2MnFe(BO3)2", "space_group": "Cc", "property": "refractive index and optical absorption", "method": {"name": "r²SCAN+U by independent particles, moved to HSE06's gap, without excitons, local fields, phonons or spin–orbit coupling", "program": "dft", "known_error": "We have no test on magnets, and in our tests on 54 other crystals with direct gaps over 1.2 eV, it missed the refractive index measured below the gap by 3% on average."}, "notes": ["In a magnet one shift for all transitions is crude, and those within an ion's own shell, which colour many such crystals, are missing.", "The onsets share the error of HSE06's gap. In our tests on 44 magnetic insulators of 3d metals, HSE06 missed the measured gap, mostly an edge of absorption, by 0.7 eV on average, and was usually too wide.", "The remaining notes are on the crystal's structure and ground state.", "In our tests on oxides, the gap in r²SCAN with a U missed measured ones by 0.5 eV on average, and was about as often too wide as too narrow.", "r²SCAN+U can choose the wrong magnetic order, or give one to a crystal that really has none."], "caution": "The crystal's structure or ground state is in some doubt; see the notes after the results.", "values": {"refractive_index_at_long_wavelengths": 1.74, "electronic_permittivity": 3.02, "refractive_index_at_589_nm": 1.76, "refractive_index_at_589_nm_by_polarisation": {"at 16° from c": 1.73, "at 18° from a": 1.77, "along b": 1.78}, "birefringence_at_long_wavelengths": 0.043, "birefringence_at_589_nm": 0.044, "abbe_number": 44, "onset_of_direct_absorption_at_1_per_μm_eV": 4.11, "onset_above_band_gap_eV": 0.28, "onset_of_direct_absorption_at_10_per_μm_eV": 5.36, "direct_absorption_at_589_nm_per_μm": 0, "efficiency_of_an_ideal_solar_cell_0.5_μm_thick_by_direct_absorption_percent": 0.0}, "structure": {"cell": {"a": 5.184, "b": 8.931, "c": 10.244, "beta": 91.25}, "sites": [["Li", "4a", 0, 0.0049, 0], ["Li", "4a", 0.1759, 0.4888, 0.2472], ["Mn", "4a", 0.0037, 0.333, 0.5296], ["Fe", "4a", 0.1808, 0.1564, 0.2819], ["B", "4a", 0.0074, 0.3314, 0.0396], ["B", "4a", 0.1717, 0.1693, 0.7881], ["O", "4a", 0.0207, 0.0432, 0.8032], ["O", "4a", 0.0594, 0.3029, 0.7496], ["O", "4a", 0.1111, 0.1917, 0.0694], ["O", "4a", 0.1592, 0.4564, 0.0543], ["O", "4a", 0.2533, 0.1564, 0.4971], ["O", "4a", 0.4343, 0.1616, 0.815]], "relaxed_in": "r²SCAN+U (U = 1.7 eV on Mn and 2.5 eV on Fe)", "starting_structure": "a calculated one from the Materials Project"}, "ground_state": {"method": "r²SCAN+U", "program": "dft", "energy_above_hull_meV_per_atom": 2, "magnetic_order": "antiferromagnetic"}, "notes_on_the_results": {"notes": ["Every transition is moved up by 0.61 eV, which makes the least direct gap 3.83 eV, as in HSE06. That is also its band gap.", "The transition across r²SCAN+U's least direct gap is forbidden or nearly so: its Kane energy 2|p|²/m is under 0.01 eV. No transition at that point up to 3.0 eV higher has a mean Kane energy of 1 eV.", "Some polarisation reaches 1 per μm at 4.09 eV, and each has done so by 4.64 eV. But they don't all reach it at once until 5.19 eV.", "Up to 11 eV, the mean ε₂, smoothed by 0.1 eV, has a peak of 2.8 at 8.9 eV.", "The remaining notes are on the crystal's structure and ground state.", "The lowest calculated mixture of competing phases rests on the fitted energy of Fe, with which that metal's compounds are usually off by 0.1 eV for each of its atoms, and seldom by over 0.3. Alloys and other metal-rich compounds of Fe are left out in r²SCAN+U, and one of them might lower the mixture."]}, "run_times": {"this_property": ["HSE06 single point with band energies (48 atoms, 18 k-points, bands at 7 k-points, spin-polarised): 4.1 min on 16 vCPUs (Intel Xeon).", "r²SCAN+U single point with independent-particle optics (48 atoms, 90 k-points, 45-point k-mesh for the optics, 314 bands, k·p interpolation between the k-points, spin-polarised): 4.3 min on 16 vCPUs (Intel Xeon).", "r²SCAN+U single point with independent-particle optics (48 atoms, 90 k-points, 1 k-point for the optics, 108 empty bands, spin-polarised): 3.5 min on 16 vCPUs (Intel Xeon).", "Together these used 3.2 vCPU-hours."]}}